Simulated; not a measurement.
{"title": "A matched pair for the selective deposition of Mo: Mo(CO)₆, with no inhibitor, on TiSi₂(001) and on SiO₂", "precursor": "Mo(CO)₆ [hexacarbonylmolybdenum]", "co-reactant": "H₂ [hydrogen]", "series": ["Selective deposition: Mo(CO)₆ [hexacarbonylmolybdenum], with no inhibitor, on two surfaces. The first is each member in turn, and the second is amorphous SiO₂ with 4.1 OH per nm²", "Selective deposition: each precursor, with no inhibitor, on two surfaces. The first is bare C54-TiSi₂(001), and the second is amorphous SiO₂ with 4.1 OH per nm²"], "method": "Plane-wave PAW DFT, on periodic slabs. Learned potentials quenched any glass and proposed the poses and paths, and r²SCAN+rVV10 refined the lowest, so it gives the structures, bond lengths and charges. The other functionals' energies are single points on those structures, with hybrids only where the slab has a gap. A lower pose or path may exist, and only a few sorts of first reaction were searched.", "known_errors": "Such calculations failed our test of whether they predict a measured selectivity. A kinetic rule, which we fixed beforehand, turned their energies into a call of growth on one surface, on the other, or with no selectivity. It was right for 22 of 50 published cases (44%), where always saying “no selectivity” is right for 25. Of the 25 selective cases it got 6 and had 3 backwards, and it called 9 of the other 25 selective. Where all the functionals agreed it was right for 19 of 38. On 24 further cases it got 11, as does that same guess. This tests the slabs, the energies and that rule together, and says nothing of any one energy's accuracy. The simpler comparisons of rates that are given here weren't tested themselves, and neither they nor the methods' agreement should be read as a forecast of whether or where a film grows. Each surface is one small, ideal patch, which is taken to stay as it is. A rate is that of the most reactive site that was found, however scarce, so a face with few such sites can seem as reactive as one with many. Steps, grain boundaries, dirt, later reactions, the precursor's decomposition in the gas and the growth of nuclei are left out, so a ratio of first steps' rates isn't a film's selectivity. This method's transition states missed our check against measurements: r²SCAN+rVV10 put 18 of 19, mostly of small molecules on silicon and metals, lower against the gas than experiments do, and was off by 0.38 eV on average (76% of their mean size, or 3.7 decades in a rate at 250 °C), and rev-vdW-DF2 by 0.30 eV (59%). A second check judged r²SCAN+rVV10's mean errors by pass marks that we fixed beforehand. Its measurements are mostly of small molecules, and its desorptions mostly of weakly bound ones, near 200 K. The 55 free-energy barriers to desorption from metals were 22% off, mostly too high, which passes, but is no better than guessing one value for all (rev-vdW-DF2 was 30% off, mostly too low, and misses). Without Au and Ag r²SCAN+rVV10's error is 32%, which would miss. The 31 on bare oxides and graphite were 18% off, which passes (rev-vdW-DF2 was 29% off, and misses). The 20 prefactors of desorption were 1.5 decades off, mostly too high, which only just passes, but is no better than guessing one value for all. The 16 free-energy barriers to a first reaction on metals were 26% off, mostly too low, which misses (rev-vdW-DF2 was 26% off, mostly too low, and misses). The 14 free-energy barriers to a layer's decomposition on metals were 51% off, mostly too high, which misses, and is no better than guessing one value for all (rev-vdW-DF2 was 50% off, and misses). The worst was four times too high, in a perfect layer that left its fragments no free site, and 3 more layers gave no value. The 10 chances that a precursor reacts at a collision were 4.2 decades off, too high in 8, which misses, and is no better than guessing one value for all (rev-vdW-DF2 was 4.0 decades off, too high in 8, and misses). About half of those references are our estimates from the dose that saturates a face, whereas the calculation is for its best site. The 12 chances that H₂ or CH₄ reacts at a collision with a metal were 1.6 decades off, too high in 12, which passes (rev-vdW-DF2 was 1.0 decades off, too high in 10, and passes). The 43 full layers' densities were 27% off, which misses. On metals the outcome was right for 42 of 43 molecules that react on heating, and 18 of 27 that leave whole, which misses. Another 5 of its slowest cases hadn't ended. No rate was checked for a precursor of Mo, Ru or Hf, on a native oxide, or for any precursor on a layer. The TiSi₂(001) slab isn't in its lowest form. The values here count from the slab as it was prepared, unless they say otherwise. We didn't test whether a state has taken a lower form. The SiO₂ slab isn't in its lowest form. The values here count from the slab as it was prepared, unless they say otherwise.", "definitions": "Energies are electronic ones, in eV, with no zero-point term. A binding energy, a top and a reaction energy count from the surface and the molecule apart, and are negative where they lie lower. A reaction's top is its highest saddle, or what stands in for one, and its products may lie higher still. Its barrier is that top above the whole molecule's bound state, as it's given. No barrier was searched between that state and the gas or a path's start, so the desorption barrier is taken as the binding's size. A reaction's values are those of the site where its path was followed, and its product may lie lower at another. A table of the fastest reaction's rates takes each method's own fastest at each temperature. A star marks what is bound to the surface, and ·H a molecule or ligand that has taken up a hydrogen.", "rates": {"about": "Rates are by transition-state theory, from each named method's energies on r²SCAN+rVV10's structures, with a value for each temperature. The spread is the range of the methods' logarithms. rev-vdW-DF2 and optB88-vdW are close kin, so their agreement shows little. Gases are ideal, with their translation, rigid rotation, symmetry number and spin. Calculated vibrations are r²SCAN+rVV10's harmonic ones, of the whole molecule and of the surface's light atoms that it engages. A small imaginary one counts as real, and any under 50 cm⁻¹ is raised to that. Every site is taken to cover 0.2 nm², to match the calculated one, to ignore its neighbours and to trap each molecule that strikes it while it's empty. Desorption follows from that by detailed balance. “At once” marks a constant over kT/h, about 10¹³ s⁻¹, where this theory fails and no spread is given. A reaction's rate is how fast an unreacted site is converted for good, if that were its only reaction. A product can fall back until its by-product leaves, or until a further step uses it up, which is assumed to take a second. Only the time that a site spends unreacted is counted, so a rate can exceed that step's. An H atom that splits off an arriving molecule on a metal is assumed not to return. The rate includes the wait for a molecule, so it can't exceed the collisions, and methods that all reach that limit may still differ on the barrier. Tunnelling, other conformers and a weakly bound molecule's free gliding are left out, so the spread isn't the whole error. These are single steps on an ideal face, and not rates of growth.", "celsius": [150, 250, 350], "pressures_Pa": {"precursor": 10, "co-reactant": 100}}, "surfaces": {"TiSi₂(001)": {"is": "bare C54-TiSi₂(001)", "note": "This four-layer slab takes a slight (2×1) distortion, which is calculated and not a measured one.", "work_function_eV": {"r²SCAN+rVV10": 3.84}}, "SiO₂": {"is": "amorphous SiO₂ with 4.1 OH per nm²", "note": "This is one patch of 1.5 nm² of one glass, whose sites differ from each other and from other patches'. It has strained small rings, and hollows about 5 Å deep.", "slab's_band_edges_from_the_vacuum_eV": {"r²SCAN+rVV10": {"highest_filled": -8.15, "lowest_empty": -1.93}, "HSE06-D3(BJ)": {"highest_filled": -9.09, "lowest_empty": -1.75}}}}, "precursor_on_the_clean_surfaces": {"TiSi₂(001)": {"cell": "1.57 nm², 96 atoms before the gas, 3×3 k-points and 540 eV", "doubts": ["Some of these results are doubtful; see the notes after them."], "whole_molecule": {"held_by": "2 bonds between its O and the face's Ti, 4 bonds between its C and the face's Si, 3 bonds between its C and the face's Ti and 1 bond between its Mo and the face's Si", "shortest_distances_Å": {"its O to the face's Ti": 1.89, "its C to the face's Si": 1.89, "its C to the face's Ti": 2.15}, "its_most_stretched_bond": "C–O, by 22%", "bader_charge_of_the_bound_molecule_e": -4.26, "binding_energy_eV": {"r²SCAN+rVV10": -3.13, "rev-vdW-DF2": -2.85, "optB88-vdW": -2.78, "spread": "0.35 eV (11%)"}, "vibrations": "calculated"}, "fastest_reaction_by_r²SCAN+rVV10_at_250_C": {"equation": "Mo(CO)₆ → Mo(CO)₅* + CO*, with further changes of bonds", "doubts": ["Some of these results are doubtful; see the notes after them."], "sort": "scission of its Mo–CO bond", "lengths_at_its_top_Å": {"Mo–C, parting": 2.44}, "bader_charge_of_the_gas's_atoms_at_its_end_e": -4.98, "top_eV": {"r²SCAN+rVV10": -2.67, "rev-vdW-DF2": -2.47, "optB88-vdW": -2.36, "spread": "0.31 eV (12%)"}, "reaction_energy_eV": {"r²SCAN+rVV10": -3.61, "rev-vdW-DF2": -3.23, "optB88-vdW": -3.12, "spread": "0.49 eV (14%)"}, "vibrations": "calculated", "log10_prefactor_per_second_at_250_C": 13.3, "notes_on_the_results": {"doubts": ["By r²SCAN+rVV10 at 250 °C its product mostly falls back, so its rate rests on the assumed further step, and would be higher if that is quicker, as when its parts move apart on the metal or one of them desorbs.", "Bonds other than its own changed too, and the energies include that."]}}, "notes_on_the_results": {"doubts": ["The face has rearranged under the bound molecule, in that 2 of its Si–Si bonds parted. The binding includes that, and no barrier to it was searched for.", "The bound molecule has a bond far longer than in the gas (C–O, by 22%), so it's only loosely called whole."]}}, "SiO₂": {"cell": "1.45 nm², 101 atoms before the gas, 1×1 k-points and 540 eV", "whole_molecule": {"held_by": "2 hydrogen bonds between its O and the face's H", "shortest_distances_Å": {"its O to the face's H": 1.9}, "bader_charge_of_the_bound_molecule_e": 0.0, "binding_energy_eV": {"r²SCAN+rVV10": -0.76, "rev-vdW-DF2": -0.64, "optB88-vdW": -0.95, "HSE06-D3(BJ)": -0.89, "ωB97M-V": -0.78, "spread": "0.31 eV (41%)"}, "vibrations": "calculated", "desorption": {"log10_prefactor_per_second_at_250_C": 17.6, "log10_rate_constant_per_second": {"r²SCAN+rVV10": [9.9, 11.4, 12.3], "rev-vdW-DF2": [11.3, 12.5, "at once"], "optB88-vdW": [7.5, 9.5, 10.8], "HSE06-D3(BJ)": [8.3, 10.1, 11.3], "ωB97M-V": [9.6, 11.1, 12.2], "spread": [3.8, 3.0, null]}}}, "fastest_reaction_by_r²SCAN+rVV10_at_250_C": {"equation": "Mo(CO)₆ → Mo(CO)₅* + CO", "sort": "loss of its CO to the gas", "lengths_at_its_top_Å": {"Mo–C, parting": 3.02, "Mo–O, forming": 2.88}, "top_eV": {"r²SCAN+rVV10": 0.37, "rev-vdW-DF2": 0.52, "optB88-vdW": 0.14, "HSE06-D3(BJ)": 0.25, "ωB97M-V": 0.22, "spread": "0.38 eV (103%)"}, "reaction_energy_with_the_by_product_in_the_gas_eV": {"r²SCAN+rVV10": 0.25, "rev-vdW-DF2": 0.41, "optB88-vdW": 0.06, "HSE06-D3(BJ)": 0.16, "ωB97M-V": 0.05, "spread": "0.36 eV (144%)"}, "desorption_barrier_of_the_by_product_eV": {"r²SCAN+rVV10": 0.11, "rev-vdW-DF2": 0.09, "optB88-vdW": 0.14, "HSE06-D3(BJ)": 0.12, "ωB97M-V": 0.11, "spread": "0.05 eV (45%)"}, "vibrations": "calculated", "log10_prefactor_per_second_at_250_C": 13.3}}}, "co_reactant_on_the_clean_surface": {"TiSi₂(001)": {"cell": "1.57 nm², 96 atoms before the gas, 3×3 k-points and 510 eV", "whole_molecule": {"held_by": "no bond or hydrogen bond, going by distances", "shortest_distances_Å": {"its H to the face's Ti": 2.03}, "its_most_stretched_bond": "H–H, by 6%", "bader_charge_of_the_bound_molecule_e": -0.09, "binding_energy_eV": {"r²SCAN+rVV10": -0.43, "rev-vdW-DF2": -0.39, "optB88-vdW": -0.37, "spread": "0.06 eV (14%)"}, "vibrations": "calculated", "desorption": {"log10_prefactor_per_second_at_250_C": 14.7, "log10_rate_constant_per_second": {"r²SCAN+rVV10": [10.8, 11.5, 12.0], "rev-vdW-DF2": [11.2, 11.9, 12.3], "optB88-vdW": [11.5, 12.1, 12.5], "spread": [0.7, 0.6, 0.5]}}}, "fastest_reaction_by_r²SCAN+rVV10_at_250_C": {"equation": "H₂ → H* + H*", "doubts": ["Some of these results are doubtful; see the notes after them."], "sort": "scission of its H–H bond", "lengths_at_its_top_Å": {"H–H, parting": 1.29}, "bader_charge_of_the_gas's_atoms_at_its_end_e": -1.39, "barrier_eV": {"r²SCAN+rVV10": 0.38, "rev-vdW-DF2": 0.41, "optB88-vdW": 0.44, "spread": "0.06 eV (16%)"}, "top_eV": {"r²SCAN+rVV10": -0.05, "rev-vdW-DF2": 0.02, "optB88-vdW": 0.07, "spread": "0.12 eV"}, "reaction_energy_eV": {"r²SCAN+rVV10": -0.54, "rev-vdW-DF2": -0.45, "optB88-vdW": -0.41, "spread": "0.13 eV (24%)"}, "vibrations": "calculated", "log10_prefactor_per_second_at_250_C": 12.5, "notes_on_the_results": {"doubts": ["By r²SCAN+rVV10 at 250 °C its H could return within a second, so its rate holds only if that H is carried off."]}}, "log10_rate_of_the_fastest_reaction_per_site_per_second": {"r²SCAN+rVV10": [4.7, 4.5, 4.4], "rev-vdW-DF2": [3.8, 3.8, 3.8], "optB88-vdW": [3.2, 3.3, 3.4], "spread": [1.5, 1.2, 1.0]}}}, "co_reactant_on_what_the_precursor_leaves_at_250_C": {"SiO₂": {"the_fragment": "It's the product of Mo(CO)₆ → Mo(CO)₅* + CO. The fragment is taken as given. By r²SCAN+rVV10 at 250 °C and 10 Pa it forms at 10^-4.7 s⁻¹ for each site. An atom that is called the face's may be the fragment's.", "cell": "1.45 nm², 112 atoms before the gas, 1×1 k-points and 540 eV", "doubts": ["Some of these results are doubtful; see the notes after them."], "whole_molecule": {"held_by": "no bond or hydrogen bond, going by distances", "shortest_distances_Å": {"its H to the face's Si": 3.43}, "bader_charge_of_the_bound_molecule_e": 0.0, "binding_energy_eV": {"r²SCAN+rVV10": -0.07, "rev-vdW-DF2": -0.12, "optB88-vdW": -0.1, "HSE06-D3(BJ)": -0.1, "ωB97M-V": -0.05, "spread": "0.07 eV"}, "vibrations": "calculated", "desorption": {"log10_prefactor_per_second_at_250_C": 11.3, "log10_rate_constant_per_second": {"r²SCAN+rVV10": [11.5, 11.5, 11.5], "rev-vdW-DF2": [10.9, 11.0, 11.0], "optB88-vdW": [11.2, 11.2, 11.2], "HSE06-D3(BJ)": [11.1, 11.2, 11.2], "ωB97M-V": [11.7, 11.7, 11.6], "spread": [0.8, 0.7, 0.6]}}}, "fastest_reaction_by_r²SCAN+rVV10_at_250_C": {"equation": "Mo(CO)₅* + H₂ → Mo(CO)₅(H₂), which leaves the face", "sort": "displacement of the whole fragment from the face", "lengths_at_its_top_Å": {"Mo–O, parting": 3.05, "Mo–H, forming": 2.65}, "barrier_eV": {"r²SCAN+rVV10": 0.42, "rev-vdW-DF2": 0.44, "optB88-vdW": 0.45, "HSE06-D3(BJ)": 0.39, "ωB97M-V": 0.41, "spread": "0.06 eV (14%)"}, "top_eV": {"r²SCAN+rVV10": 0.35, "rev-vdW-DF2": 0.31, "optB88-vdW": 0.36, "HSE06-D3(BJ)": 0.29, "ωB97M-V": 0.36, "spread": "0.07 eV (20%)"}, "reaction_energy_with_the_by_product_in_the_gas_eV": {"r²SCAN+rVV10": 0.83, "rev-vdW-DF2": 0.69, "optB88-vdW": 1.06, "HSE06-D3(BJ)": 0.88, "ωB97M-V": 0.79, "spread": "0.37 eV (45%)"}, "desorption_barrier_of_the_by_product_eV": {"r²SCAN+rVV10": 0.82, "rev-vdW-DF2": 0.72, "optB88-vdW": 0.97, "HSE06-D3(BJ)": 0.97, "ωB97M-V": 0.81, "spread": "0.25 eV (30%)"}, "vibrations": "calculated", "log10_prefactor_per_second_at_250_C": 10.7}, "log10_rate_of_the_fastest_reaction_per_site_per_second": {"r²SCAN+rVV10": [0.0, 1.2, 1.9], "rev-vdW-DF2": [0.7, 1.6, 2.2], "optB88-vdW": [-2.5, -0.1, 1.4], "HSE06-D3(BJ)": [-0.3, 1.5, 2.3], "ωB97M-V": [0.1, 1.2, 1.9], "spread": [3.2, 1.7, 0.9]}, "other_reactions": [{"equation": "Mo(CO)₅* + H₂ → Mo(CO)₄(H₂)* + CO", "doubts": ["Some of these results are doubtful; see the notes after them."], "r²SCAN+rVV10": {"top_eV": 1.08, "reaction_energy_with_the_by_product_in_the_gas_eV": 0.98}, "notes_on_the_results": {"doubts": ["Its saddle is DFT's version of a proposed path's top, and wasn't joined to the reactants and the product, so a higher one may lie on the way."]}}], "notes_on_the_results": {"doubts": ["D3's coefficients for Mo switch near these structures, by a step of about 0.08 eV for each such atom, so HSE06-D3(BJ)'s values are less sure."]}}}, "comparison": {"about": "These are calculated steps on ideal slabs, and no forecast of whether or where a film grows, even where the methods agree. A rule that we built on such steps called 22 of 50 published cases of selective deposition rightly (44%), where always saying “no selectivity” gets 25. What follows comes from the same states as the rates above. The precursor's uptake is how often an empty site gains it for at least a second. Where the bound molecule stays that long, every collision is assumed to count, less any that a calculated saddle before that state turns back. Otherwise it's the collisions times the chance of its likeliest reaction that leaves its central atom there. It has a range where a product can fall back or carry that atom off, or where the whole molecule, if it ignored its neighbours, would fill most sites but leaves within a second, as the further step that uses that state up takes a second or no time. Where r²SCAN+rVV10 has a by-product leave within that second, its calculated exit is the further step, and gives no range.", "log10_of_the_precursor's_uptake_on_TiSi₂(001)_over_that_on_SiO₂": {"r²SCAN+rVV10": [9.9, 8.8, 8.1], "rev-vdW-DF2": [11.6, 10.3, 9.3], "optB88-vdW": [7.1, 6.6, 6.2], "spread": [4.5, 3.7, 3.1]}, "at_250_C": "By r²SCAN+rVV10, on TiSi₂(001) the precursor binds by 3.1 eV and stays, and is assumed to be taken up at every collision, which is an upper limit, as any barrier on its way in is left out. On TiSi₂(001) its bound state already has a bond far longer than in the gas, and so is partly reacted. On TiSi₂(001) the face has to rearrange to reach its bound state. On SiO₂ the precursor is taken up by reacting (Mo(CO)₆ → Mo(CO)₅* + CO), at about 10^-5 s⁻¹. Its calculated uptake is at least tenfold faster on TiSi₂(001) by all 3 methods."}, "run_times": {"about": "Measured hours of all the calculations that this pair draws on, most of which other records share. A card is a GPU.", "programs": ["dft", "dft", "PET-MAD-S 1.6.0", "simple-dftd3 1.7"], "r²SCAN+rVV10": {"core_hours": 541.62}, "rev-vdW-DF2": {"core_hours": 33.01}, "optB88-vdW": {"core_hours": 30.05}, "HSE06-D3(BJ)": {"core_hours": 7.72, "card_hours": 0.04}, "ωB97M-V": {"core_hours": 40.62, "card_hours": 0.08}, "searches, and other runs": {"core_hours": 115.88, "card_hours": 0.1}}}